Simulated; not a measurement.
{"material": "amorphous Sn₇₄Zn₂₆ oxide", "nominal_atomic_percent": {"O": 63.5, "Sn": 27.01, "Zn": 9.49}, "how_its_cells_were_made": "The learned potential PET-MAD-S 1.6 cooled 6 melts of about 100 atoms (starting temperature 3200 to 3800 K) at 71 to 85 K/ps, with its pressure corrected to DFT's, to 45% of their starting temperature, and then to 300 K in a few ps. VASP, in r²SCAN+rVV10 without spin, then relaxed each glass's atoms and volume at 0 K. Springs kept the hot anions from pairing. So fast a quench leaves more disorder than a real glass has, and the composition may really crystallise or unmix.", "cell": "Number 3 of 6. One cell's values scatter about the glass's.", "atoms_in_the_cell": {"O": 63, "Sn": 27, "Zn": 9}, "structure": {"method": "A learned potential's quench, last relaxed in r²SCAN+rVV10 by our DFT code.", "cubic_cell_side_angstrom": 10.648, "positions_angstrom": {"O": [[7.4, 4.37, 6.75], [0.35, 5.58, 1.0], [0.79, 3.97, 3.11], [9.06, 10.62, 9.52], [6.45, 4.13, 3.7], [7.49, 1.39, 7.25], [6.7, 9.79, 3.91], [8.25, 3.08, 9.71], [1.78, 4.74, 6.23], [0.79, 8.27, 1.11], [1.51, 0.3, 8.98], [6.48, 5.06, 9.27], [2.27, 3.0, 8.64], [4.1, 6.36, 5.66], [5.93, 8.94, 9.28], [9.08, 5.89, 9.84], [4.43, 0.1, 8.11], [3.25, 9.03, 0.22], [2.91, 0.64, 3.32], [8.34, 7.75, 8.3], [9.6, 4.29, 4.93], [3.57, 8.79, 2.84], [7.25, 6.8, 4.74], [0.8, 10.04, 6.36], [6.74, 9.52, 6.79], [3.88, 5.53, 8.32], [8.95, 9.5, 5.78], [3.57, 3.79, 2.94], [3.13, 8.28, 7.89], [3.01, 6.3, 0.64], [4.09, 9.25, 5.48], [1.41, 6.15, 8.78], [10.6, 0.82, 3.51], [5.65, 9.37, 1.36], [8.11, 1.86, 4.37], [3.6, 1.18, 0.33], [5.41, 1.21, 2.65], [10.14, 4.39, 7.78], [10.41, 6.8, 3.65], [5.17, 3.02, 8.34], [0.75, 2.44, 5.3], [8.88, 3.09, 2.09], [0.29, 8.42, 8.67], [8.45, 5.65, 1.71], [1.43, 7.29, 5.66], [6.03, 7.01, 7.37], [0.93, 0.56, 1.0], [1.31, 9.32, 3.91], [2.74, 1.28, 6.34], [9.67, 6.94, 6.27], [10.58, 2.68, 10.58], [8.27, 8.2, 0.6], [6.27, 1.04, 10.05], [5.06, 6.39, 2.92], [2.42, 6.0, 3.6], [9.21, 8.79, 2.98], [5.52, 1.0, 5.35], [8.03, 0.72, 1.63], [2.56, 3.57, 0.5], [4.67, 3.77, 5.97], [10.16, 1.74, 7.58], [5.9, 6.65, 0.52], [6.09, 3.5, 1.21]], "Sn": [[4.79, 10.35, 10.32], [4.57, 1.86, 6.85], [7.23, 7.04, 9.81], [0.71, 5.37, 4.64], [7.73, 7.74, 6.35], [7.57, 9.49, 2.05], [4.4, 7.58, 1.39], [4.72, 10.36, 3.87], [9.48, 4.3, 0.48], [7.04, 2.35, 2.65], [1.86, 9.75, 1.96], [4.51, 4.94, 4.24], [10.43, 8.44, 4.87], [2.61, 6.45, 7.1], [5.57, 4.98, 7.45], [1.78, 1.85, 10.29], [10.45, 10.33, 8.17], [10.11, 6.57, 8.25], [8.6, 3.07, 7.7], [4.98, 8.8, 7.37], [1.01, 3.1, 7.15], [7.48, 0.31, 5.49], [9.79, 7.22, 1.73], [1.47, 0.63, 4.8], [2.12, 4.93, 1.91], [10.0, 2.67, 3.76], [6.27, 3.07, 9.98]], "Zn": [[3.05, 7.77, 4.49], [2.76, 4.8, 9.66], [3.9, 2.22, 1.97], [9.6, 1.01, 0.53], [6.57, 5.45, 2.05], [7.31, 10.6, 8.75], [7.84, 5.0, 4.85], [2.54, 10.19, 7.49], [1.74, 7.86, 10.01]]}}, "density": {"method": "The volume that VASP's r²SCAN+rVV10 gave after the learned potential's quench.", "known_error": "It was 4% from the measured density (root mean square) in 45 oxide glasses and dense films.", "g_per_cm3": 6.6}, "thermal_conductivity": {"method": "Calculated by the harmonic theory of Allen and Feldman, in r²SCAN+rVV10 without spin, by our plane-wave PAW DFT code. That relaxed the cell's atoms again at its volume, to 0.003 eV/Å, and found its force constants by perturbation theory, at 500 eV and Γ. They were interpolated to 4×4×4 wavevectors, with the long-ranged forces of the Born charges. A mode's diffusivity sums its couplings to the others by the heat flux, and we gave that sum's delta function a Gaussian's standard deviation of 1.1 meV, which is four spacings of the lower half of the modes. The modes have Bose–Einstein statistics, and the structure is frozen at every temperature. Anharmonicity, the long free paths of sound waves, any electrons' heat and a film's interfaces are left out.", "known_error": "It usually reads low, and it failed its check on films. For about 55 bulk oxide glasses at room temperature, it gave a median 0.8 of the measured value, and 0.65 to 1.1 for eight in ten. About a quarter of those were measured as diffusivities, which we multiplied by our own heat capacities. For 19 oxide and nitride films the median was 0.8 too, but that range was 0.5 to 1.6, and it predicted the changes between one laboratory's films no better than assuming none. In–Zn and In–Ga–Zn oxides read 0.45 to 0.75, and no oxide of Hf or Zr could be checked. Other temperatures are nearly unchecked, and the cold values can be much lower still, as Si₃N₄'s was at 100 K.", "at_300_k_w_per_m_k": 0.898, "along_x_y_and_z_at_300_k_w_per_m_k": [0.94, 0.921, 0.832], "by_temperature_w_per_m_k": {"100 K": 0.477, "150 K": 0.644, "200 K": 0.76, "250 K": 0.841, "300 K": 0.898, "400 K": 0.967, "500 K": 1.0, "600 K": 1.03}}, "dielectric_response": {"method": "Perturbation theory in r²SCAN+rVV10 by our DFT code, on a shifted 2×2×2 mesh, with the ions' part from the harmonic modes at Γ. One soft mode can dominate that part in a cell.", "known_error": "These weren't themselves checked against measurements. In 356 oxide cells both constants were a median 2% above those of a method in VASP, whose static constant erred by about 25% against measured oxides. That one was 1.6 to 1.8 times too high for five of nine films with much La or Zr, and only 0.4 to 0.6 of the four highest measured constants, those of Nb₂O₅, SrTa₂O₆, LaLuO₃ and a bismuth borate.", "electronic_dielectric_constant": 4.44, "static_dielectric_constant": 17.9, "mean_born_charges_e": {"O": -2.11, "Sn": 4.15, "Zn": 2.28}}, "run_times": ["r²SCAN+rVV10 relaxation, perturbation theory with a field and Allen–Feldman sums in our DFT code (99 atoms): 656 s on 16 vCPUs (AMD EPYC)."]}